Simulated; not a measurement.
{"material": "AlN with Ca on 4.17% of the cation sites and Sn on 4.17% of the cation sites, stress-free", "series": ["AlN with 2 Ca on cation sites and 2 X on cation sites, in a cell of 48 formula units, stress-free: the element X changes", "AlN with 2 X on cation sites and 2 Sn on cation sites, in a cell of 48 formula units, stress-free: the element X changes", "AlN with n Ca on cation sites and n Sn on cation sites, in a cell of 48 formula units, stress-free: the number n changes"], "method": "Plane-wave PAW DFT in our DFT code, with static nuclei, in a neutral periodic cell of 48 formula units, Al44Ca2Sn2N48. Structures were searched with the learned potential PET-MAD, which also proposed the steps, and relaxed on r²SCAN+rVV10's forces at the k-point (¼, ¼, ¼). Values in r²SCAN, PBEsol and LDA are each relaxed again in that functional, on its own lattice, and HSE06's are single points on the r²SCAN+rVV10 structures. Energies, gaps and charges are taken on four k-points that include Γ, after a search for lower electronic states, which also tries spin in the main method, and in the others if the gap is narrow. A gap is between the last filled and the first empty level there, a defect's included. The smooth cutoff is centred at 570 eV, or 510 eV in HSE06. The cell's size and c/a are free, and it keeps its hexagonal shape. The cations are in one fixed quasi-random arrangement. Coordinations are Hoppe's effective ones, with their weighted bond lengths. The dopants' and vacancies' sites aren't searched again in the reversed state, so it can differ in energy. Uniform reversal is a climbing elastic band on which the columns of atoms along c are held in step. The atoms are otherwise free. A barrier is its top over the starting state. That top wasn't tested for a second unstable direction, so a lower way may lie beside it. The polarisation is half the charge that a reversal moves along c, by Berry phases. Those phases, and the images' and the reversed state's energies, are at (¼, ¼, ¼). The steepest slope is the field along c at which the band's own path would run downhill throughout. Nothing is relaxed in a field, so it only estimates the intrinsic coercive field. Real films switch by nuclei and moving walls, at lower fields. The free path holds no atoms, and its barrier depends on the cell's size. It was searched with PET-MAD, on which its way between the saddles rests. The other methods have only the saddle that is highest in the main one.", "known_errors": ["The checks against measurements give mean differences, for r²SCAN+rVV10 unless another method is named. Our marks were set beforehand. A value's is in brackets, and changes between compositions or stresses have to be within 50% of their size, with 80% going the right way.", "The polarisation, against the remanent one of AlScN, AlBN, AlYN, AlGdN, GaScN and ZnMgO films: 7% off on 15 values (mark 10%); the changes are 37% off; 6 of 6 go the right way. This met our marks.", "The steepest slope of a uniform reversal's energy against its polarisation, in stress-free cells, against alloy films' coercive fields: 4.0 times as large on 9 values (mark 50%). This missed our marks. In clamped AlScN it's 6 times. Films switch by nuclei and moving walls.", "That slope's relative changes, against those of coercive fields: the changes are 39% off; 12 of 14 go the right way. This met our marks.", "Barriers have no measured values. Other dopants weren't checked, nor the effects of vacancies.", "VASP's r²SCAN+rVV10 differs by 1% on 6 barriers (of 228 meV per formula unit on average).", "In undoped crystals, on 24 barriers (of 409 meV per formula unit on average), the differences from the RPA are 3% for r²SCAN+rVV10, 4% for r²SCAN, 8% for PBEsol, 4% for LDA and 2% for HSE06.", "The free path is searched twice, the second time harder, and the lower sound one is kept. ", "Our DFT code warns that the Berry phases' mesh is coarse, but 2×2×4 k-points changed 7 polarisations by 0.2% at most.", "Another quasi-random arrangement of the dopants changed 12 uniform barriers by 4% on average, and 19 meV per formula unit at most."], "starting_state": {"r²SCAN+rVV10": {"a_A": 3.147, "c_A": 5.029, "c_over_a": 1.598, "mean_u": 0.3824, "least_and_most_buckling_of_a_column_A": [0.4, 0.66], "volume_per_cation_site_A3": 21.57, "by_element": {"Al": {"coordination": 4.0, "bond_A": 1.896, "bader_charge_e": 2.5}, "Ca": {"coordination": 4.0, "bond_A": 2.223, "bader_charge_e": 1.42}, "Sn": {"coordination": 4.0, "bond_A": 2.043, "bader_charge_e": 2.04}, "N": {"coordination": 3.9, "bond_A": 1.902, "bader_charge_e": -2.43}}}, "gap_eV": {"r²SCAN+rVV10": 3.52, "HSE06": 4.38}}, "uniform_reversal": {"by the layered hexagonal structure": {"motion": "Each buckled layer flattens, and buckles the other way.", "barrier_meV_per_formula_unit": {"r²SCAN+rVV10": 236.0, "r²SCAN": 245.2, "PBEsol": 201.6, "LDA": 200.6, "HSE06": 234.7}, "polarisation_uC_per_cm2": {"r²SCAN+rVV10": 130.9, "r²SCAN": 130.6, "PBEsol": 129.9, "LDA": 132.0}, "steepest_slope_as_a_field_there_and_back_MV_per_cm": {"r²SCAN+rVV10": [30.2, 30.6], "r²SCAN": [30.9, 31.2], "PBEsol": [26.3, 26.6], "LDA": [26.7, 27.0]}, "reversed_state's_energy_meV_per_formula_unit": {"r²SCAN+rVV10": 4.0, "r²SCAN": 3.9, "PBEsol": 3.8, "LDA": 3.9}, "r²SCAN+rVV10": {"anions'_mean_travel_against_the_cations_A": 1.183, "effective_charge_of_an_anion_over_that_travel_e": -2.98, "images": {"charge_switched_uC_per_cm2": [0.0, 8.0, 20.4, 39.0, 65.7, 102.5, 156.4, 182.9, 206.2, 227.3, 242.5, 253.5, 261.7], "energy_meV_per_formula_unit": [0.0, 17.0, 66.0, 135.7, 201.9, 232.3, 236.1, 225.1, 187.7, 125.5, 65.4, 21.5, 4.0], "largest_force_left_eV_per_A": 0.05}}, "top": {"r²SCAN+rVV10": {"a_A": 3.318, "c_A": 4.276, "c_over_a": 1.289, "mean_u": 0.5215, "least_and_most_buckling_of_a_column_A": [-0.1, -0.07], "volume_per_cation_site_A3": 20.38, "by_element": {"Al": {"coordination": 4.4, "bond_A": 1.94, "bader_charge_e": 2.52}, "Ca": {"coordination": 4.9, "bond_A": 2.214, "bader_charge_e": 1.38}, "Sn": {"coordination": 4.8, "bond_A": 2.08, "bader_charge_e": 2.17}, "N": {"coordination": 4.3, "bond_A": 1.949, "bader_charge_e": -2.46}}}, "gap_eV": {"r²SCAN+rVV10": 3.01, "HSE06": 3.79}}}}, "lowest_free_path_found": {"search": "PET-MAD relaxed 10 paths, towards 1 reversed state. The one that was kept, by its r²SCAN+rVV10 top, began as the route by the layered hexagonal structure, taken by single columns. It has 20 high summits in PET-MAD, of which r²SCAN+rVV10 refined 1.", "barrier_meV_per_formula_unit": {"r²SCAN+rVV10": 84.9, "r²SCAN": 81.1, "PBEsol": 83.1, "LDA": 86.4, "HSE06": 81.5}, "r²SCAN+rVV10": {"barrier_eV_per_cell": 4.08, "barrier_over_the_lowest_uniform_one": 0.36, "columns_at_the_top": {"under a fifth of the way": 14, "on their way": 1, "over four fifths of the way": 9}}, "top": {"r²SCAN+rVV10": {"a_A": 3.158, "c_A": 5.091, "c_over_a": 1.612, "mean_u": 0.4754, "least_and_most_buckling_of_a_column_A": [-0.65, 0.68], "volume_per_cation_site_A3": 21.99, "by_element": {"Al": {"coordination": 3.9, "bond_A": 1.89, "bader_charge_e": 2.5}, "Ca": {"coordination": 4.1, "bond_A": 2.232, "bader_charge_e": 1.43}, "Sn": {"coordination": 3.9, "bond_A": 2.04, "bader_charge_e": 2.06}, "N": {"coordination": 3.8, "bond_A": 1.897, "bader_charge_e": -2.44}}}, "gap_eV": {"r²SCAN+rVV10": 3.22, "HSE06": 4.08}}}, "changes": {"from": "AlN, stress-free", "the barrier to uniform reversal by the layered hexagonal structure, in meV per formula unit": {"r²SCAN+rVV10": 9.8, "r²SCAN": 10.4, "PBEsol": 7.1, "LDA": 6.5, "HSE06": 11.1, "methods_agree_on_the_sign": "yes"}, "the barrier on the lowest free path found, in meV per formula unit": {"r²SCAN+rVV10": -10.1, "r²SCAN": -10.3, "PBEsol": -9.4, "LDA": -9.6, "HSE06": -10.5, "methods_agree_on_the_sign": "yes"}, "the polarisation that reverses by the layered hexagonal structure, in μC/cm²": {"r²SCAN+rVV10": -4.1, "r²SCAN": -4.1, "PBEsol": -3.9, "LDA": -4.0, "methods_agree_on_the_sign": "yes"}}, "r²SCAN+rVV10_structure_at_the_top_by_the_layered_hexagonal_structure": {"cell_A": [[9.953, 0.0, 0.0], [0.0, 11.493, 0.0], [0.0, 0.0, 8.553]], "fractional_positions": {"Al": "0.9997 0.0014 0.9673; 0.1657 0.2493 0.9669; 0.9998 0.1676 0.2126; 0.1622 0.4160 0.2059; 0.9962 0.0015 0.4631; 0.1630 0.2519 0.4636; 0.0004 0.1670 0.7179; 0.1571 0.4157 0.7253; 0.9967 0.5001 0.9664; 0.1619 0.7525 0.9663; 0.0018 0.6653 0.2130; 0.1630 0.9166 0.2143; 0.9947 0.4998 0.4638; 0.1588 0.7498 0.4643; 0.0011 0.6640 0.7175; 0.1605 0.9165 0.7157; 0.3304 0.9994 0.9661; 0.5017 0.2429 0.9674; 0.3318 0.1686 0.2119; 0.5037 0.4124 0.2097; 0.5033 0.2462 0.4617; 0.3312 0.1651 0.7180; 0.3312 0.5016 0.9615; 0.4995 0.7524 0.9547; 0.3292 0.6704 0.2058; 0.5001 0.9192 0.2119; 0.5014 0.7524 0.4771; 0.3260 0.6741 0.7252; 0.5036 0.9194 0.7184; 0.6694 0.9988 0.9669; 0.8332 0.2479 0.9645; 0.6693 0.1644 0.2144; 0.8365 0.4117 0.2137; 0.6718 0.9981 0.4634; 0.8345 0.2474 0.4657; 0.6694 0.1602 0.7158; 0.8388 0.4144 0.7162; 0.6719 0.4987 0.9556; 0.8377 0.7537 0.9549; 0.8362 0.9201 0.2145; 0.6759 0.4978 0.4738; 0.8403 0.7549 0.4763; 0.6720 0.6695 0.7122; 0.8362 0.9206 0.7156", "Ca": "0.3319 0.0006 0.4668; 0.5006 0.4114 0.7185", "Sn": "0.3306 0.5008 0.4700; 0.6689 0.6685 0.2188", "N": "0.9989 0.0035 0.2224; 0.1638 0.2521 0.2218; 0.0008 0.1663 0.4768; 0.1522 0.4143 0.4771; 0.9988 0.0030 0.7300; 0.1646 0.2512 0.7305; 0.9991 0.1675 0.9754; 0.1644 0.4176 0.9761; 0.9982 0.5005 0.2222; 0.1644 0.7481 0.2217; 0.9991 0.6621 0.4778; 0.1420 0.9063 0.4749; 0.9976 0.4997 0.7302; 0.1609 0.7520 0.7311; 0.9969 0.6660 0.9746; 0.1613 0.9156 0.9786; 0.3324 0.9996 0.2076; 0.5024 0.2459 0.2201; 0.3314 0.1910 0.4758; 0.5122 0.4136 0.4576; 0.3290 0.9967 0.7407; 0.5027 0.2242 0.7316; 0.3304 0.1685 0.9777; 0.5012 0.4183 0.9879; 0.3302 0.5025 0.2209; 0.4902 0.7538 0.2282; 0.3306 0.6793 0.4800; 0.5224 0.9085 0.4809; 0.3092 0.5117 0.7312; 0.5008 0.7478 0.7254; 0.3329 0.6699 0.9730; 0.5032 0.9153 0.9723; 0.6684 0.9978 0.2217; 0.8348 0.2484 0.2272; 0.6693 0.1635 0.4720; 0.8365 0.4128 0.4750; 0.6722 0.9977 0.7307; 0.8328 0.2488 0.7247; 0.6712 0.1642 0.9800; 0.8342 0.4134 0.9769; 0.6726 0.4925 0.2275; 0.8456 0.7562 0.2322; 0.6698 0.6662 0.4789; 0.8349 0.9193 0.4757; 0.6896 0.5101 0.7247; 0.8371 0.7539 0.7206; 0.6696 0.6693 0.9699; 0.8353 0.9155 0.9767"}}, "run_times": ["one route's r²SCAN+rVV10 relaxations and elastic bands in our DFT code, with starts and steps from PET-MAD (96 atoms): 647 s on 8 vCPUs (AMD EPYC 9755).", "a search for paths with PET-MAD, and its r²SCAN+rVV10 saddles in our DFT code, 2 runs (96 atoms): 3,007 to 5,285 s each on 16 vCPUs (AMD EPYC 9755, Intel Xeon 6975P-C).", "r²SCAN+rVV10 single points in our DFT code, with a search for lower electronic states and Bader charges (96 atoms): 490 s on 8 vCPUs (AMD EPYC 9755).", "the phases, bands and saddle relaxed again in r²SCAN, in our DFT code, with steps from PET-MAD (96 atoms): 509 s on 8 vCPUs (AMD EPYC 9755).", "r²SCAN single points in our DFT code, with a search for lower electronic states (96 atoms): 112 s on 8 vCPUs (AMD EPYC 9755).", "the phases, bands and saddle relaxed again in PBEsol, in our DFT code, with steps from PET-MAD (96 atoms): 337 s on 8 vCPUs (AMD EPYC 9755).", "PBEsol single points in our DFT code, with a search for lower electronic states (96 atoms): 79 s on 8 vCPUs (AMD EPYC 9755).", "the phases, bands and saddle relaxed again in LDA, in our DFT code, with steps from PET-MAD (96 atoms): 458 s on 8 vCPUs (AMD EPYC 9755).", "LDA single points in our DFT code, with a search for lower electronic states (96 atoms): 84 s on 8 vCPUs (AMD EPYC 9755).", "HSE06 single points in our DFT code, with a search for lower electronic states (96 atoms): 31 s on one H100.", "r²SCAN+rVV10 single points in our DFT code, with a search for lower electronic states and Berry phases (96 atoms): 162 s on 8 vCPUs (AMD EPYC 9755).", "r²SCAN single points in our DFT code, with a search for lower electronic states and Berry phases (96 atoms): 136 s on 8 vCPUs (AMD EPYC 9755).", "PBEsol single points in our DFT code, with a search for lower electronic states and Berry phases (96 atoms): 95 s on 8 vCPUs (AMD EPYC 9755).", "LDA single points in our DFT code, with a search for lower electronic states and Berry phases (96 atoms): 74 s on 8 vCPUs (AMD EPYC 9755)."]}